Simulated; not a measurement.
{"formula": "Mg5Au3", "space_group": "I4/mcm", "property": "orbital make-up of the electronic states", "method": {"name": "r²SCAN, with Löwdin's projections of the states", "program": "our DFT code", "known_error": "In our tests on 61 crystals, our DFT code and VASP agreed within 0.05 eV on a centre and 1 point on a share nine times in ten, but another choice of orbitals often changes a share by 10 to 60% of itself, and typically moves a centre by 0.1 eV, or by 0.3 for an early metal's d and 0.7 for a metal's p."}, "notes": ["Our DFT code projects the states on free atoms' orbitals, made orthogonal by Löwdin's method, and our own script averages over energy, so counts and shares are approximate.", "A shell's centre is the mean energy of the middle 80% of its filled states, over all its element's atoms, and its marks are the means around their 10% and 90% points. Its count includes its share of the bonds, so a formally empty shell has one too.", "Energies are from the Fermi level, and states are counted down to −12 eV. A shell may have gaps between its marks, so its centre is a mean and needn't be a level. Weight in a distant band can pull a mark far out, and the centre too.", "Densities of states are of both spins, and are converged to about 5%, except beside narrow peaks and in dips. Those at the Fermi level are averaged over about 0.1 eV, so beside a steep edge they take in its tail.", "These states are calculated without spin–orbit coupling, which would split Au 5d."], "caution": "Some of these results are doubtful; see the notes after them.", "values": {"filled_shells": {"Au 5d": {"electrons_per_atom": 9.8, "centre_eV": -5.12, "lower_mark_eV": -6.1, "upper_mark_eV": -4.3}}, "states_at_the_fermi_level_per_eV_per_atom": 0.3, "mean_states_per_eV_per_atom_in_ranges_from_the_fermi_level": {"−1.5 to 0 eV": 0.31, "−0.3 to 0 eV": 0.32, "0 to 0.3 eV": 0.29, "0 to 1.5 eV": 0.3}, "shares_at_the_fermi_level_percent": {"Au 5d": 4, "the rest": 96}, "states_at_the_fermi_level_per_eV_per_atom_of_its_element": {"Au 5d": 0.034}}, "structure": {"cell": {"a": 7.045, "c": 12.446}, "sites": [["Mg", "4c", 0, 0, 0], ["Mg", "16l", 0.164, 0.664, 0.1513], ["Au", "4a", 0, 0, 0.25], ["Au", "8h", 0.3607, 0.8607, 0]], "relaxed_in": "r²SCAN", "starting_structure": "a guess, made by putting other elements into another crystal's structure, and relaxing or resizing it with learned potentials"}, "ground_state": {"method": "r²SCAN", "program": "our DFT code", "energy_above_hull_meV_per_atom": 40, "magnetic_order": "none"}, "notes_on_the_results": {"notes": ["Within 1.5 eV of the Fermi level the density of states, per eV and atom and averaged over about 0.1 eV, is highest (0.37) at +0.40 eV. Within 1.5 eV of the Fermi level it is lowest (0.24) at +0.75 eV.", "The rest of the states lies in shells that aren't named, such as most elements' outer s, or in no orbital, as between the atoms. At the Fermi level it is so large that the named shells are a poor description. Most metals' empty p shells aren't projected on, so their neighbours' counts and shares take in part of that weight.", "The remaining notes are on the crystal's structure and ground state.", "The crystal lies 40 meV per atom above another structure of this formula, one from Alexandria in space group I4/mcm too but with its atoms arranged differently."]}, "run_times": {"this_property": ["Our DFT code, r²SCAN single point with density of states (16 atoms, 6×6×6 k-mesh, 11×11×11 k-mesh for the density of states): 53 s on 16 vCPUs (Intel Xeon)."]}}